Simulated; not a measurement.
{"formula": "TiFe22B6", "space_group": "Fm-3m", "property": "magnetic ground state among collinear orders", "method": {"name": "r²SCAN", "program": "dft", "known_error": "On metals of V to Ni other than oxides and halides in our tests, it told rightly whether a magnet has a net moment or is an antiferromagnet in 82 of 96, made strong magnets' net moments 14% too large on average, and gave moments to 13 of 22 that have no magnetic order. Its competing phases and elements may have used any of our builds. Put on one zero, their energies agreed within 0.13 meV per atom in nine of ten, but about one magnetic run in fifty ended in another state."}, "notes": ["The moments are spins alone, and a site's is that within a sphere whose radius is about 0.4 of its atom's shortest bond.", "A label such as Fe1 counts that element's sites, in the structure's order.", "Moments that are too large can reverse the polarisation's sign, as they do in iron.", "r²SCAN puts the magnetic metals Cr, Fe and Co too low in energy beside many of their compounds, so one that has been made can seem unstable, most of all where that element is among its competing phases.", "In our tests r²SCAN made most magnetic metals' net moments too large, a few by over half. A weak moment can be several times too large, and even a large one may not be real."], "caution": "Some of these results are doubtful; see the notes after them.", "structure": {"cell": {"a": 10.676}, "sites": [["Ti", "4a", 0, 0, 0], ["Fe", "8c", 0.25, 0.25, 0.25], ["Fe", "32f", 0.3832, 0.3832, 0.3832], ["Fe", "48h", 0, 0.1734, 0.1734], ["B", "24e", 0.2721, 0, 0]], "relaxed_in": "r²SCAN", "starting_structure": "a calculated one from the Alexandria database"}, "values": {"magnetic_order": "ferrimagnetic", "kind_of_order_is_decided_in_this_method": true, "net_moment_μB_per_formula_unit": 52.26, "magnetisation_T": 2.0, "site_moments_μB": {"Ti": -0.88, "Fe1": 3.07, "Fe2": 2.43, "Fe3": 2.52, "B": -0.22}, "spin_polarisation_at_fermi_level_percent": -59, "list_of_orders": [{"order": "parallel spins on Fe1, Fe2 and Fe3 with Ti opposed", "energy_meV_per_magnetic_atom": 0}, {"order": "spins opposed in none of the Fe3–Fe3 pairs at 2.31 Å, all of the Fe1–Fe2 pairs at 2.46 Å, none of the Fe2–Fe2 pairs at 2.49 Å and none of the Fe3–Fe3 pairs at 2.62 Å", "energy_meV_per_magnetic_atom": 101}, {"order": "spins opposed in none of the Fe3–Fe3 pairs at 2.31 Å, none of the Fe1–Fe2 pairs at 2.46 Å, none of the Fe2–Fe2 pairs at 2.49 Å and 2/3 of the Fe3–Fe3 pairs at 2.62 Å", "energy_meV_per_magnetic_atom": 176}, {"order": "spins opposed in all of the Fe3–Fe3 pairs at 2.31 Å, all of the Fe1–Fe2 pairs at 2.46 Å, all of the Fe2–Fe2 pairs at 2.49 Å and 2/3 of the Fe3–Fe3 pairs at 2.62 Å", "energy_meV_per_magnetic_atom": 365}]}, "ground_state": {"method": "r²SCAN", "program": "dft", "energy_above_hull_meV_per_atom": 69}, "notes_on_the_results": {"notes": ["By their coarse meshes of k-points, the list's energies can be several meV off.", "The polarisation is averaged over about 0.1 eV, and is negative since it favours the minority spin.", "This is the lowest state found from 12 collinear starts. The list's distances and energies, per Fe, are from rougher runs with fewer k-points, on the structure relaxed from parallel spins. With the two compared states relaxed and with the full k-points, the best other state whose large spins aren't parallel lies 100 meV per Fe higher. The list leaves out further states, from +225 up."]}}